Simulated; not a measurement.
{"formula": "FeAu2", "space_group": "C2/m", "property": "plasma frequency and Fermi velocity", "method": {"name": "r²SCAN", "program": "The DFT code and BoltzTraP2 26.3.1", "known_error": "In our tests on 28 metals, its plasma frequencies missed the measured ones by 13% in the median and were mostly too high, most of all in the magnets Fe and FeSn, at 1.7 and 2.6 times the measured."}, "notes": ["BoltzTraP2 interpolated the bands from 7121 irreducible k-points. The sums over the Fermi surface are at 300 K, without spin–orbit coupling. The plasma frequency is Drude's, unscreened. All electrons are taken to have one mean free path λ, which isn't calculated. Correlations that make electrons heavier are left out.", "These are the figures of the magnetic order that is given, and can change much with that order.", "The remaining notes are on the crystal's structure and ground state.", "r²SCAN puts the magnetic metals Cr, Fe and Co too low in energy beside many of their compounds, so one that has been made can seem unstable, most of all where that element is among its competing phases.", "r²SCAN can give a metal moments that are too large, or that the real one lacks, and can choose the wrong order."], "caution": "The crystal's structure or ground state is in some doubt; see the notes after the results.", "structure": {"cell": {"a": 9.449, "b": 2.955, "c": 7.405, "beta": 112.45}, "sites": [["Fe", "4i", 0.1857, 0, 0.0789], ["Au", "4i", 0.1663, 0, 0.5951], ["Au", "4i", 0.4947, 0, 0.7807]], "relaxed_in": "r²SCAN", "starting_structure": "a calculated one from the Alexandria database"}, "values": {"plasma_frequency_eV": 4.5, "rms_fermi_velocity_1e5_m_per_s": 5.11, "resistivity_times_mean_free_path_1e-16_ohm_m2": 13.5, "lowest_plasma_frequency_eV": 3.22, "highest_plasma_frequency_eV": 5.51, "resistivity_times_mean_free_path_along_best_axis_1e-16_ohm_m2": 9.16, "resistivity_times_mean_free_path_along_worst_axis_1e-16_ohm_m2": 23.5}, "ground_state": {"method": "r²SCAN", "program": "dft", "energy_above_hull_meV_per_atom": 50, "magnetic_order": "antiferromagnetic", "kind_of_order_is_decided_in_this_method": false}, "notes_on_the_results": {"notes": ["The plasma frequency is 5.51 eV along b, 4.47 at 8° from [10−1] and 3.22 at 22° from the normal to the ab plane, with a root mean square of 4.50. On their own k-mesh, these sums have 0.47 states per eV and atom at the Fermi level.", "The resistivity times λ is 9.16 × 10⁻¹⁶ Ω m² along b, 14.3 at 9° from [10−1] and 23.5 at 20° from the normal to the ab plane, with a harmonic mean of 13.5.", "The remaining notes are on the crystal's structure and ground state.", "The magnetic order is undecided, since the lowest states are too close to rank with confidence."]}, "run_times": {"this_property": ["r²SCAN single point with band energies, 33 runs (12 atoms, 480 k-points, spin-polarised): from 35 s (bands at 124 k-points) to 2.5 min (bands at 396 k-points) on 16 vCPUs, summing to 54 min.", "BoltzTraP2, band interpolation and Boltzmann transport, 4 runs (12 atoms, 16 bands): from 4 s (124 irreducible k-points) to 33 s (2,378 irreducible k-points) on 4 vCPUs (AMD EPYC), summing to 53 s.", "BoltzTraP2, band interpolation and Boltzmann transport (12 atoms, 16 bands, 7,121 irreducible k-points): 2.1 min on 32 vCPUs (Intel Xeon).", "Together these used 15 vCPU-hours."]}}